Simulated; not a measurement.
{"reaction": "GaH2(NH2) → GaH(NH2) + H", "what": "Loss of H from amidodihydridogallium as a radical, in the gas", "ligands": {"NH2": "amido"}, "about": "Each species is calculated as one uncharged molecule in vacuum, in its lowest form found, whatever its form in a real solid, liquid or vapour. Molecules are chosen to fill series, and some have never been made.", "series": ["Loss of H from MH2(NH2) as a radical, in the gas", "Loss of X from Ga(NH2)X2 as a radical, in the gas", "Loss of H from GaH2Z as a radical, in the gas"], "method": {"program": "The DFT code, in Gaussian basis sets, with all electrons and scalar relativity (X2C).", "structures": "Shapes, conformers and spins were searched with the learned potential OrbMol-v2. The lowest few of each spin were then relaxed in PBE0-D3(BJ), which also gave the harmonic vibrations. That used x2c-TZVPPall on C and H, and the energies' basis on other atoms.", "energies": "Single points on those structures, each with a search for lower electronic states, in x2c-TZVPPall (quadruple zeta from K on) with added diffuse functions, and with no counterpoise correction. Open shells are unrestricted, and so is a singlet where that lowers it. Each species has the spin that is lowest in ωB97M-V, which is the main method. ωB97M(2) is a double hybrid.", "CCSD(T)": "On restricted Hartree–Fock orbitals, in x2c-TZVPPall, plus MP2's change on going to x2c-QZVPPall with added diffuse functions. Hf to Hg instead have cc-pwCVTZ-PP and cc-pwCVQZ-PP, with core potentials. The valence is correlated, with any shells just under it, and the rest is frozen. It isn't extrapolated to a complete basis.", "thermal_terms": "An ideal gas at 1 bar, of rigid rotors with PBE0-D3(BJ)'s unscaled harmonic vibrations. The entropy of modes under about 100 cm⁻¹ is damped by Grimme's formula. Only one conformer counts, so entropies and free energies of floppy molecules are rough. All the methods share these terms, and the spin–orbit shift.", "charges_and_bond_orders": "Intrinsic charges and spin populations come from the DFT code's own form of intrinsic atomic orbitals, and bond orders are Wiberg–Mayer indices in similar orbitals.", "spin_orbit_coupling": "Only degenerate radicals' first-order lowering is counted, from their PBE0 orbitals, or for a free atom from the DFT code's built-in PBE atom."}, "check_against_measurements": "This reaction counts as unchecked, as the check had too few cases like it. On 36 measured main-group bond enthalpies (nearly all to H, halogens or alkyls, and none of them to Ga or In), ωB97M-V is off by a mean of 10 kJ/mol (3.1%), and passes the marks that were set beforehand.", "check_of_the_search": "Of 139 random reactions that were searched again, with 2.5 times the effort and other random starts, 0 of 263 species and 2 of 32 saddles came out over 4 kJ/mol lower. The largest fall in a barrier was 41 kJ/mol (13%). The reaction enthalpies moved by a mean of 0.1 kJ/mol (0.04%). That leaves out 1 whose repeat hadn't ended.", "products_less_reactants": {"enthalpy_at_298_K_kJ_per_mol": {"ωB97M-V": 343.4, "PBE0-D3(BJ)": 330.0, "r²SCAN-D4": 333.1, "ωB97M(2)": 344.7, "CCSD(T)": 347.8}, "agreement": "The 5 values agree on its sign. They span 18 kJ/mol, or 5% of ωB97M-V's.", "its_parts_kJ_per_mol": {"ωB97M-V electronic energy": 360.3, "spin–orbit shift": 0.0, "PBE0-D3(BJ) zero-point energy": -23.0, "heating to 298 K": 6.0}, "PBE0-D3(BJ)_entropy_at_298_K_J_per_mol_K": 125, "ωB97M-V_Gibbs_energy_at_1_bar_kJ_per_mol": {"298 K": 306, "500 K": 280, "700 K": 254}, "D3(BJ)_dispersion's_part_of_PBE0's_value_kJ_per_mol": 0.7}, "the_broken_bond_in_PBE0-D3(BJ)": {"ligand": "H", "distances_Å": {"Ga–H": 1.545}, "bond_order": 0.94, "relaxed_force_constant_N_per_m": 235, "ligand's_intrinsic_charge_e": -0.16, "ligand's_Bader_charge_e": -0.39, "electronic_energy_to_part_the_unrelaxed_fragments_kJ_per_mol": 347, "their_relaxation_afterwards_kJ_per_mol": {"the rest": -1, "the ligand": 0}}, "ceilings_on_the_rate": {"method": "A rough ceiling, as no path was searched: the equilibrium constant, times the rate at which the two products would rejoin if every collision of hard spheres 5 Å across did so, and at most kT/h. A barrier to rejoining, a change of spin or the need to line up makes the real rate lower, perhaps by powers of ten. It's the forward rate alone, in the high-pressure limit, so a small molecule at a reactor's pressure can be far slower, and a surface far faster. The rates aren't checked against measurements, and an error of 10 kJ/mol changes one 8-fold at 300 °C. The methods share their entropies, whose error can be tenfold too, and isn't in the spread.", "200 °C": {"log10_of_the_rate_per_s": {"ωB97M-V": -20.7, "PBE0-D3(BJ)": -19.3, "r²SCAN-D4": -19.6, "ωB97M(2)": -20.9, "CCSD(T)": -21.2}, "spread_across_methods_in_powers_of_ten": 2.0, "in_ωB97M-V": {"set_by": "the products' parting", "ΔH_kJ_per_mol": 345, "log10_of_the_prefactor_of_exp(−ΔH/RT)_per_s": 17.4}}, "300 °C": {"log10_of_the_rate_per_s": {"ωB97M-V": -14.1, "PBE0-D3(BJ)": -12.9, "r²SCAN-D4": -13.2, "ωB97M(2)": -14.2, "CCSD(T)": -14.5}, "spread_across_methods_in_powers_of_ten": 1.6, "in_ωB97M-V": {"set_by": "the products' parting", "ΔH_kJ_per_mol": 346, "log10_of_the_prefactor_of_exp(−ΔH/RT)_per_s": 17.4}}, "400 °C": {"log10_of_the_rate_per_s": {"ωB97M-V": -9.5, "PBE0-D3(BJ)": -8.4, "r²SCAN-D4": -8.7, "ωB97M(2)": -9.6, "CCSD(T)": -9.8}, "spread_across_methods_in_powers_of_ten": 1.4, "in_ωB97M-V": {"set_by": "the products' parting", "ΔH_kJ_per_mol": 347, "log10_of_the_prefactor_of_exp(−ΔH/RT)_per_s": 17.5}}}, "species": [{"species": "GaH2(NH2)", "name": "amidodihydridogallium", "formula": "H4GaN", "spin": "singlet", "starts_relaxed": {"by the learned potential": 24, "by DFT, until clearly higher": 3}, "in_PBE0-D3(BJ)": {"bonds_to_the_centre": [{"ligand": "H", "count": 2, "distances_Å": {"Ga–H": 1.545}, "bond_order": 0.94, "relaxed_force_constant_N_per_m": 235, "ligand's_intrinsic_charge_e": -0.16}, {"ligand": "NH2", "count": 1, "distances_Å": {"Ga–N": 1.804}, "bond_order": 1.12, "relaxed_force_constant_N_per_m": 385, "ligand's_intrinsic_charge_e": -0.31}], "angles_degrees": {"H–Ga–H": [127], "H–Ga–N": [117]}, "centre's_charge_e": {"intrinsic": 0.64, "Bader": 1.32}, "dipole_moment_D": 0.82, "highest_filled_level_eV": -7.45, "orbital_gap_eV": 6.63, "zero_point_energy_kJ_per_mol": 102.2, "entropy_at_298_K_J_per_mol_K": 264, "strongest_harmonic_infrared_bands_[cm⁻¹,km/mol]": [[304, 198], [623, 48], [694, 152], [772, 86], [2015, 294]], "atoms_Å": "Ga 0.000 0.000 0.000; H 0.080 -1.301 -0.830; H 1.064 1.118 0.080; N -1.495 0.239 0.981; H -1.666 1.041 1.562; H -2.258 -0.414 1.014"}}, {"species": "GaH(NH2)", "name": "amidohydridogallium", "formula": "H3GaN", "spin": "doublet", "⟨S²⟩_in_ωB97M-V": 0.753, "starts_relaxed": {"by the learned potential": 24, "by DFT, until clearly higher": 3}, "in_PBE0-D3(BJ)": {"bonds_to_the_centre": [{"ligand": "H", "count": 1, "distances_Å": {"Ga–H": 1.581}, "bond_order": 0.93, "relaxed_force_constant_N_per_m": 190, "ligand's_intrinsic_charge_e": -0.14}, {"ligand": "NH2", "count": 1, "distances_Å": {"Ga–N": 1.817}, "bond_order": 1.13, "relaxed_force_constant_N_per_m": 354, "ligand's_intrinsic_charge_e": -0.32}], "angles_degrees": {"H–Ga–N": [117]}, "centre's_charge_e": {"intrinsic": 0.46, "Bader": 0.9}, "centre's_intrinsic_spin_population": 0.83, "dipole_moment_D": 0.84, "highest_filled_level_eV": -5.65, "orbital_gap_eV": 3.3, "zero_point_energy_kJ_per_mol": 79.2, "entropy_at_298_K_J_per_mol_K": 274, "strongest_harmonic_infrared_bands_[cm⁻¹,km/mol]": [[195, 174], [679, 87], [738, 62], [1806, 198], [3714, 30]], "atoms_Å": "Ga 0.000 0.000 0.000; H -0.713 -0.702 -1.224; N -1.061 0.571 1.360; H -2.063 0.468 1.372; H -0.723 1.031 2.187"}}, {"species": "H", "name": "hydrogen atom", "formula": "H", "smiles": "[H]", "spin": "doublet", "⟨S²⟩_in_ωB97M-V": 0.75}], "run_times": ["search over shapes, conformers and spins, with the learned potential OrbMol-v2, 2 runs (5 to 6 atoms): 17 to 20 s each on 4 vCPUs (AMD EPYC, Intel Xeon).", "PBE0-D3(BJ) relaxations and vibrations, in the DFT code, 3 runs (1 to 6 atoms): 4 to 97 s each on 4 vCPUs (AMD EPYC, Intel Xeon).", "single points in four functionals, with PBE0's charges and bond orders, in the DFT code, 3 runs (1 to 6 atoms): 7 to 39 s each on 4 vCPUs (AMD EPYC, Intel Xeon).", "CCSD(T) in a triple-zeta basis, and MP2 in a quadruple-zeta one, in the DFT code (6 atoms): 10 s on 8 vCPUs (AMD EPYC).", "CCSD(T) in a triple-zeta basis, and MP2 in a quadruple-zeta one, in the DFT code, 2 runs (1 to 5 atoms): 2 to 23 s each on 4 vCPUs (AMD EPYC).", "PBE0-D3(BJ) single points of the two unrelaxed fragments, in the DFT code (5 atoms): 5 s on 4 vCPUs (AMD EPYC)."]}